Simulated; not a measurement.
{"formula": "TiSe2", "space_group": "P-3m1", "property": "relaxed structure and ground state", "method": {"name": "HSEsol", "program": "dft", "in_general": "The crystal is relaxed with density functional theory in a plane-wave PAW code, using HSEsol, a hybrid of PBEsol with a quarter of exact exchange at short range, with spin. DFT starts from a learned potential's guess (PET-MAD or PET-OMat) where that lies near the starting structure, and from the starting structure too where the guess goes far. A few collinear magnetic orders are tried wherever a moment survives, and the relaxation keeps the starting symmetry unless such an order lowers it. All this is at 0 K, for perfectly ordered crystals, without zero-point energy, spin–orbit coupling, a Hubbard U or long-range dispersion forces. Here r²SCAN relaxes each crystal first and searches its magnetic orders. HSEsol then relaxes it again on a coarser k-mesh, and its energy is corrected to the usual mesh by the change that r²SCAN shows between the two. In HSE06, where we tested it, that leaves an error of about 2 meV per atom in an insulator, and up to 20 in a metal. Where both functionals give a crystal no moments and a gap of over 0.15 eV, and r²SCAN shows that the coarser mesh displaces its structure, that is corrected in the same way.", "caveats": ["HSEsol keeps HSE06's screening length, which HSE06's authors chose partly by its agreement with 13 solids' measured band gaps."]}, "notes": ["HSEsol began from r²SCAN's result, and ran on a coarser k-mesh. Its energy is corrected to the usual mesh by the change that r²SCAN shows between the two, which in a metal leaves it uncertain by 5 to 20 meV per atom."], "values": {"volume_Å3_per_atom": 21.64, "density_g_per_cm3": 5.26, "formation_energy_eV_per_atom": -1.301, "band_gap_eV": 0.0, "magnetic_order": "none"}, "structure": {"cell": {"a": 3.494, "c": 6.14}, "sites": [["Ti", "1a", 0, 0, 0], ["Se", "2d", "1/3", "2/3", 0.2471]], "relaxed_in": "HSEsol", "starting_structure": "a measured one from the Crystallography Open Database", "before_relaxation": {"space_group": "P-3m1", "cell": {"a": 3.548, "c": 5.998}, "sites": [["Ti", "1a", 0, 0, 0], ["Se", "2d", "1/3", "2/3", 0.25]]}}, "measured": ["Measured at an unlisted temperature: a = 3.548 Å and c = 5.998 Å (Angewandte Chemie (German Edition) 60, 68, 1948; COD 1537860). The relaxed volume is 0.7% smaller. In the measured cell, the relaxed fractional coordinates put every atom within 0.02 Å of its measured place."], "notes_on_the_results": {"notes": ["Relaxed TiSe₂: space group P-3m1, 3 atoms in the primitive cell, 21.64 Å³ per atom, 5.26 g/cm³", "Neighbours: Ti has 6 Se at 2.52 Å [TiSe₆ octahedron]. Se has 3 Ti at 2.52 Å. The shortest Ti–Ti distance is 3.49 Å.", "The strongest bonds, judged by their lengths, form layers, and the shortest contact between those is Se–Se at 3.70 Å.", "Formation energy: −1.301 eV per atom, from ω-Ti (space group P6/mmm, ferrimagnetic in the lowest state that our search found in HSEsol, unlike the real metal; HSEsol puts this form 27 meV per atom lower than hcp Ti) and trigonal Se (space group P3_121).", "Magnetism: no moments. No lower state with moments came from a search in r²SCAN, or from a start with high spins in HSEsol.", "r²SCAN had relaxed the crystal to 23.12 Å³ per atom.", "Band gap (HSEsol): none, so it is a metal."]}, "run_times": {"this_calculation": ["r²SCAN single point, 6 runs (3 atoms): from 3 s (375 k-points) to 13 s (576 k-points, spin-polarised, light settings) on 4 vCPUs, summing to 47 s.", "r²SCAN relaxation (3 atoms, 648 k-points, 7 steps): 20 s on 4 vCPUs (AMD EPYC).", "r²SCAN relaxation (3 atoms, 3,600 k-points, 6 steps): 50 s on 16 vCPUs (AMD EPYC).", "HSEsol single point, 4 runs (3 atoms, 375 k-points): from 23 s to 51 s (spin-polarised) on 16 vCPUs, summing to 2.8 min.", "PBEsol+U single point (3 atoms, 48 k-points, spin-polarised): 3 s on 4 vCPUs (AMD EPYC).", "HSEsol relaxation (3 atoms, 375 k-points, 6 steps): 1.7 min on 16 vCPUs (AMD EPYC).", "Together these used 90 vCPU-minutes."]}}